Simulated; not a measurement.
{"formula": "In2S3", "space_group": "P6_1", "property": "lattice thermal conductivity", "of": {"temperature_K": 300}, "method": {"name": "the phonons' Boltzmann equation with three-phonon, four-phonon and isotope scattering, and wave-like tunnelling between branches, on forces from r²SCAN+rVV10", "program": "The DFT code, phono3py 4.13 and FourPhonon 1.3, with our own scripts for the force constants", "known_error": "In our test of r²SCAN near 300 K on 44 crystals that are bonded in three dimensions, it lay typically 13% above single crystals' measured values and 50% above polycrystals', and one in ten was off by a factor of 2."}, "notes": ["The conductivity is a mean over directions, for the perfect lattice as it is at 0 K, whether or not that survives to this temperature.", "The force constants were fitted to the forces in 48 randomly displaced supercells, with Born charges found by perturbation theory with r²SCAN.", "The strongest bonds set the cubic forces' share, which says little of a loosely held atom.", "The carriers' medians are weighted by the heat that each mode carries, and that of the free path needn't be the product of the other two. These medians follow whichever modes still carry the heat, so more scattering can raise them.", "Branches are counted from the lowest at each wavevector.", "The phonons' mesh has 147 wavevectors, and a listed mode's share of the heat is that of all its equivalent wavevectors together. The modes nearest Γ also stand for the longer waves that the mesh misses, so their shares, and those of the lowest frequencies, depend on the mesh.", "Tunnelling between branches is in the conductivity, and is left out of the shares of the heat and of the medians.", "An element's sites are numbered in the order in which the structure lists them.", "Wavevectors q are in the reciprocal axes of the conventional cell.", "The remaining notes are on the crystal's structure and ground state.", "The gap in r²SCAN+rVV10 is typically 20 to 30% too narrow, by our tests."], "structure": {"cell": {"a": 6.93, "c": 18.528}, "sites": [["In", "6a", -0.0058, 0.2975, 0], ["In", "6a", 0.0231, 0.3545, 0.3597], ["S", "6a", 0.0305, 0.3504, 0.4952], ["S", "6a", 0.0408, 0.3607, 0.1455], ["S", "6a", 0.0716, 0.7306, 0.3558]], "relaxed_in": "r²SCAN+rVV10", "starting_structure": "a guess, made by putting other elements into another crystal's structure, and relaxing or resizing it with learned potentials"}, "values": {"conductivity_W_per_m_K": 2.1, "conductivity_by_axis_W_per_m_K": {"a": 2.0, "b": 2.0, "c": 2.4}, "isotopically_pure_conductivity_W_per_m_K": 2.1, "conductivity_in_100_nm_grains_W_per_m_K": 1.2, "conductivity_by_axis_within_one_100_nm_grain_W_per_m_K": {"a": 1.1, "b": 1.1, "c": 1.3}, "frequency_below_which_heat_is_carried_in_100_nm_grains_cm-1": {"50%": 31, "90%": 80}, "percent_of_heat_by_the_lowest_three_branches_in_100_nm_grains": 54, "lattice_thermal_diffusivity_mm2_per_s": 1.4, "isochoric_heat_capacity_MJ_per_m3_K": 1.47, "heat_carriers": {"median_free_path_nm": 75, "median_speed_km_per_s": 1.7, "median_lifetime_ps": 38, "percent_of_heat_capacity_that_carries_half_the_heat": 0.41}, "frequency_below_which_heat_is_carried_cm-1": {"50%": 25, "90%": 54}, "percent_of_heat_by_frequency_cm-1": {"0 to 20": 42, "20 to 30": 25, "30 to 40": 16, "40 to 50": 6, "50 to 60": 2, "60 to 70": 2, "70 to 80": 2, "80 to 90": 1, "over 90": 4}, "percent_of_heat_by_branch": {"1": 30, "2": 26, "3": 13, "4": 7, "5": 7, "6": 2, "7 to 90": 14}, "modes_that_carry_the_most_heat": [{"branch": 2, "at": "q = (1/7, 0, 0)", "equivalent_wavevectors": 6, "frequency_cm-1": 16, "speed_km_per_s": 1.9, "lifetime_ps": 130, "percent_of_heat": 9.6}, {"branch": 3, "at": "q = (1/7, 0, 0)", "equivalent_wavevectors": 6, "frequency_cm-1": 26, "speed_km_per_s": 3.0, "lifetime_ps": 39, "percent_of_heat": 7.4}, {"branch": 1, "at": "q = (1/7, 0, 0)", "equivalent_wavevectors": 6, "frequency_cm-1": 13, "speed_km_per_s": 1.7, "lifetime_ps": 120, "percent_of_heat": 7.3}, {"branch": 1, "at": "q = (0, 0, 1/3)", "equivalent_wavevectors": 2, "frequency_cm-1": 11, "speed_km_per_s": 2.1, "lifetime_ps": 270, "percent_of_heat": 7.0}, {"branch": 1, "at": "q = (1/7, 0, 1/3)", "equivalent_wavevectors": 12, "frequency_cm-1": 18, "speed_km_per_s": 1.7, "lifetime_ps": 60, "percent_of_heat": 6.3}, {"branch": 5, "at": "q = (1/7, 0, 1/3)", "equivalent_wavevectors": 12, "frequency_cm-1": 33, "speed_km_per_s": 2.4, "lifetime_ps": 31, "percent_of_heat": 6.2}, {"branch": 2, "at": "q = (1/7, 0, 1/3)", "equivalent_wavevectors": 12, "frequency_cm-1": 18, "speed_km_per_s": 1.7, "lifetime_ps": 57, "percent_of_heat": 6.0}, {"branch": 2, "at": "q = (0, 0, 1/3)", "equivalent_wavevectors": 2, "frequency_cm-1": 13, "speed_km_per_s": 1.8, "lifetime_ps": 210, "percent_of_heat": 4.3}], "heat_capacity_weighted_anharmonic_linewidth_percent_of_frequency": 2.1, "cubic_forces_at_classical_thermal_displacements_percent_of_harmonic": 19, "four_phonon_percent_of_heat_carrying_phonons_scattering": 9, "tunnelling_percent_of_conductivity": 8}, "ground_state": {"method": "r²SCAN+rVV10", "program": "dft", "energy_above_hull_meV_per_atom": 42, "magnetic_order": "none"}, "notes_on_the_results": {"notes": ["The conductivity would be 9% higher without four-phonon scattering, and unchanged in the relaxation-time approximation.", "Our own correction for the longest sound waves, which phono3py's mesh samples poorly, gives 20% of the conductivity.", "The grains' walls are taken to scatter every phonon. The conductivity in grains includes 0.17 W/(m K) of tunnelling, which was calculated again with the walls' scattering added to the modes' widths. The values by axis within one grain include tunnelling.", "Tunnelling isn't calculated again for the mean values without four-phonon scattering and with one isotope of each element, but is held at 0.17 W/(m K).", "By the fitted force constants, the lowest optical mode at Γ is 31 cm⁻¹, moving the atoms mostly perpendicular to c, with 70% of its kinetic energy on In (37% on In2 and 32% on In1) and 30% on S (12% on S2 and 11% on S3); and the lowest mode of the waves that double the cell, at A, is 17 cm⁻¹, moving the atoms mostly perpendicular to c, with 72% of its kinetic energy on In (36% on In2 and 35% on In1) and 28% on S. Under 40 cm⁻¹ the fit can be off by tens of cm⁻¹, and can hide a weak instability. A mode can be low because its atoms are heavy, so these shares needn't show which atom is held most loosely.", "A separate calculation of its harmonic spectrum, by frozen waves, found no imaginary mode at its own wavevectors.", "The remaining notes are on the crystal's structure and ground state.", "The crystal lies 42 meV per atom above another structure of this formula, a measured one (COD 4000813) in space group I4_1/amd."]}, "run_times": {"this_property": ["Drawing of randomly displaced supercells: 2 s on 4 vCPUs (Intel Xeon).", "r²SCAN+rVV10 single point, 52 runs: from 8 s (90 atoms, 3 k-points) to 3.2 min (150 atoms, 2×2×2 k-mesh) on 16 vCPUs, summing to 29 min.", "r²SCAN DFPT permittivity and Born charges with their ground state (30 atoms, 32 k-points, further k-points of its own for the field's response): 42 s on 16 vCPUs (AMD EPYC).", "phono3py and FourPhonon, phonon Boltzmann transport with three-phonon scattering and randomly sampled four-phonon processes, after a fit of force constants to given forces (30 atoms, 147 three-phonon q-points): 3.3 min on 16 vCPUs (AMD EPYC).", "Together these used 8.9 vCPU-hours."]}}